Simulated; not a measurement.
{"series": "Added Cl atoms in amorphous In–Ga–Zn oxide (In:Ga:Zn = 3:1:1)", "what_changes": "the site", "about": "These values are gathered from the members' own records, and the series may have further members that aren't given here. A pair of members is compared in the methods that have both. The methods disagree on it if two put it in opposite orders, each by more than any stated margin, and it's otherwise too close to tell if one is within that margin. Signs are counted likewise. A percentage is null where the mean size is within the margin. Agreement between methods doesn't show that they're right.", "quantities": [{"quantity": "the formation energy at charge −1, in eV", "methods_and_checks": ["Plane-wave PAW DFT in our DFT code, in periodic amorphous cells of about 72 metal atoms that a learned potential quenched and r²SCAN relaxed. r²SCAN found the structures, and the hybrids are single points there. DD-PBE0 has 1/ε∞ of exact exchange, and HISS is a double range-separated hybrid. Each site is an O that was chosen at random, apart from its cell's others. \"HSE06, relaxed\" is no single point, but has each structure converged again in HSE06. At each charge DFT relaxed starting structures about the site. Where a first round of those gave a form of the wanted sort, with an even number of electrons, a learned potential proposed more. The lowest form of that sort was taken, which needn't be the lowest in the cell. Where hops were searched, it then settled, step by step, into any lower minimum that it reaches with its charge kept, either over less than 0.2 eV or, if that minimum is no hop away, by a way no higher than its lowest hop. The film wasn't annealed about it. Only the ion Cl⁻ was searched, between the film's atoms or in the place of an O that it pushes out. The first starts lay within about 3.5 Å of the chosen O, and were followed wherever they relaxed to. A formation energy has the Fermi level at the same method's conduction edge, counts Cl from ½Cl₂ at rest, and has Kumagai and Oba's correction for a charge's images. A site that has no such form, as one that traps nothing, has no value. At 30 sites of ten such defects in three compositions, r²SCAN's search was repeated with up to twice the starts and other random shakes. Of their 55 forms, 51 kept their energy within 0.05 eV. The other four differed by 0.3 to 0.5 eV (20 to 35% of r²SCAN's mean gap), two each way, so a search can miss a lower form. In cells four times as large, relaxed again in r²SCAN at the lower cutoff and with no new search, 55 formation energies moved by 0.13 eV, and 39 levels by 0.12 (root mean squares; both about 9% of that gap). Those of charged added O, of two holes and of two trapped electrons moved by up to 0.5. At the same structures, 16 r²SCAN levels differed in VASP by 0.04 eV, and 47 formation energies by 0.08 (root mean squares; 3 and 6% of that gap). No energy or level of this defect in an amorphous film was compared with a measurement, so those and their trends with composition are unchecked. In crystals, the enthalpies of making ZnCl₂, GaCl₃ and InCl₃ from their metals' oxides and Cl₂, with O₂ given off, were compared with measured ones, at 298 K and with r²SCAN's harmonic modes. HSE06's were 0.06 eV off for each Cl (a root mean square; 25% of these small enthalpies), within our bar of 0.2 eV, r²SCAN's 28%, DD-PBE0's 24% and HISS's 9%. HSE06's changes between metals were off by 12% of the measured changes, within our bar of 50%. None has dispersion, which would lower these open crystals, so errors may cancel there. HSE06's gap of amorphous InGaZnO₄ is 21% under measured ones, and DD-PBE0's and HISS's are 8 to 9% over."], "members": [{"member": "cell 1, site 124", "note": "Its own metals are In2.", "r²SCAN": -1.08, "HSE06": -0.9, "DD-PBE0": -1.27, "HISS": -1.42, "HSE06, relaxed": -0.93}, {"member": "cell 2, site 159", "note": "Its own metals are In3. A form of it settled lower while its hops were searched.", "r²SCAN": -0.54, "HSE06": -0.67, "DD-PBE0": -1.07, "HISS": -1.68, "HSE06, relaxed": -0.7}, {"member": "cell 3, site 136", "note": "Its own metals are In3.", "r²SCAN": -0.54, "HSE06": -0.3, "DD-PBE0": -0.67, "HISS": -0.85, "HSE06, relaxed": -0.33}, {"member": "cell 4, site 144", "note": "Its own metals are In2.", "r²SCAN": -0.49, "HSE06": -0.34, "DD-PBE0": -0.71, "HISS": -0.92, "HSE06, relaxed": -0.39}, {"member": "cell 5, site 107", "note": "Its own metals are In2Zn.", "r²SCAN": -1.03, "HSE06": -0.85, "DD-PBE0": -1.22, "HISS": -1.39, "HSE06, relaxed": -0.89}, {"member": "cell 6, site 84", "note": "Its own metals are In2Zn. A form of it settled lower while its hops were searched.", "r²SCAN": -0.4, "HSE06": -0.18, "DD-PBE0": -0.54, "HISS": -0.56, "HSE06, relaxed": -0.24}, {"member": "cell 7, site 113", "note": "Its own metals are In2Zn.", "r²SCAN": -0.45, "HSE06": -0.36, "DD-PBE0": -0.74, "HISS": -0.96, "HSE06, relaxed": -0.39}, {"member": "cell 8, site 148", "note": "Its own metals are In4.", "r²SCAN": -0.58, "HSE06": -0.41, "DD-PBE0": -0.79, "HISS": -0.99, "HSE06, relaxed": -0.45}], "agreement": {"margin": 0.05, "all methods": {"on_each_member's_sign": {"agree": 8, "disagree": 0}, "on_each_pair's_order": {"agree": 16, "disagree": 3, "too_close_to_tell": 9}}, "HSE06 against r²SCAN": {"on_each_member's_sign": {"agree": 8, "disagree": 0}, "on_each_pair's_order": {"agree": 18, "disagree": 1, "too_close_to_tell": 9}, "mean_difference": 0.138, "mean_absolute_difference_as_percent_of_the_mean_size": 26.6, "mean_absolute_difference_in_changes_between_members_as_percent_of_their_mean_size": 42.1}, "DD-PBE0 against r²SCAN": {"on_each_member's_sign": {"agree": 8, "disagree": 0}, "on_each_pair's_order": {"agree": 18, "disagree": 1, "too_close_to_tell": 9}, "mean_difference": -0.237, "mean_absolute_difference_as_percent_of_the_mean_size": 37.2, "mean_absolute_difference_in_changes_between_members_as_percent_of_their_mean_size": 46.2}, "HISS against r²SCAN": {"on_each_member's_sign": {"agree": 8, "disagree": 0}, "on_each_pair's_order": {"agree": 16, "disagree": 3, "too_close_to_tell": 9}, "mean_difference": -0.457, "mean_absolute_difference_as_percent_of_the_mean_size": 71.6, "mean_absolute_difference_in_changes_between_members_as_percent_of_their_mean_size": 103.2}, "HSE06, relaxed against r²SCAN": {"on_each_member's_sign": {"agree": 8, "disagree": 0}, "on_each_pair's_order": {"agree": 19, "disagree": 1, "too_close_to_tell": 8}, "mean_difference": 0.0988, "mean_absolute_difference_as_percent_of_the_mean_size": 21.7, "mean_absolute_difference_in_changes_between_members_as_percent_of_their_mean_size": 41.0}}}, {"quantity": "the barrier of the lowest hop found at charge −1 (Cl moves to another place), in eV", "methods_and_checks": ["Plane-wave PAW DFT in our DFT code, in periodic amorphous cells of about 72 metal atoms that a learned potential quenched and r²SCAN relaxed. r²SCAN found the structures, and the hybrids are single points there. DD-PBE0 has 1/ε∞ of exact exchange, and HISS is a double range-separated hybrid. Each site is an O that was chosen at random, apart from its cell's others. \"HSE06, relaxed\" is no single point, but has each structure converged again in HSE06. At each charge DFT relaxed starting structures about the site. Where a first round of those gave a form of the wanted sort, with an even number of electrons, a learned potential proposed more. The lowest form of that sort was taken, which needn't be the lowest in the cell. Where hops were searched, it then settled, step by step, into any lower minimum that it reaches with its charge kept, either over less than 0.2 eV or, if that minimum is no hop away, by a way no higher than its lowest hop. The film wasn't annealed about it. Only the ion Cl⁻ was searched, between the film's atoms or in the place of an O that it pushes out. The first starts lay within about 3.5 Å of the chosen O, and were followed wherever they relaxed to. A hop moves the defect by over 1.5 Å, or changes which anions are bonded to each other. It keeps its charge all the way, and in r²SCAN has a barrier back of at least 0.15 eV. Ways on which the charge leaves for a band weren't aimed at, and don't count. A move of under 2.5 Å counts only if the ion both loses a metal and gains one. Changing places with an O was hardly searched. A hop may only cross the void that it's in, and leaving that can take several times as much, so the lowest doesn't show how mobile it is. A hop's barrier is r²SCAN's highest saddle over the start, with no zero-point energy or correction for images. Where it has several, those within 0.1 eV of that one were tested too, and some lower ones, as where its prefactor is large. Its rate adds the waiting time over any of them that lengthens the wait by a quarter or more in some method. An untested one may still be the slowest. A rate is along that one way, and counts no time in any minimum but the start. A hop's end may fall further. A single hop may be undone, so these aren't the activation energies of diffusion. A hop is a site's lowest of its sort in r²SCAN, even where the defect would sooner ionise. A site has no value where none of that sort was converged, and may have none where its search suggests a lower one, so those that have one needn't be typical. Nor has it one in a method in which the hop is shallow, with a filled level at its start or a counted saddle over the conduction edge or within 0.3 eV of it. Of a site's hops that end with the same sort of bonds among anions, only the lowest counts, and none does where a lower way was left unjoined. At 14 sites of seven such defects in two compositions, r²SCAN's search was repeated with about twice the starts and paths. Two, of F and Cl in an O's place, found lower starts and hadn't ended. Of the others' 14 lowest barriers, eight stayed within 0.05 eV, and six fell, by 3 to 23%, so a lower hop is often missed. Converged again in cells four times as large, in r²SCAN at the lower cutoff, 13 barriers moved by 0.06 eV (root mean square; 4% of their mean), and one of them by about 20%. Another, which moves 26 atoms, didn't converge there. At the same structures, 94 r²SCAN barriers, none of them O₂'s, differed in VASP by 0.05 eV (root mean square; 4% of their mean), and the oxide ion's by 9%. Against the RPA at the same structures, 131 barriers of F, Cl, N₂ and the oxide ion differed by 8% in r²SCAN, 4% in HSE06, 5% in DD-PBE0 and 14% in HISS (root mean squares, over their mean of 1.3 eV). These defects' prefactors weren't tested, and nor was the harmonic approximation. We know of no measured barrier or rate that is surely this defect's, so these values are unchecked."], "members": [{"member": "cell 1, site 124", "note": "Its own metals are In2.", "r²SCAN": 1.18, "HSE06": 1.18, "DD-PBE0": 1.18, "HISS": 1.19, "HSE06, relaxed": 1.16}, {"member": "cell 2, site 159", "note": "Its own metals are In3. It starts from a lower form than the first search's, into which it settled.", "r²SCAN": 1.81, "HSE06": 1.83, "DD-PBE0": 1.85, "HISS": 2.02, "HSE06, relaxed": 1.79}, {"member": "cell 3, site 136", "note": "Its own metals are In3.", "r²SCAN": 0.68, "HSE06": 0.54, "DD-PBE0": 0.53, "HISS": 0.42, "HSE06, relaxed": 0.54}, {"member": "cell 4, site 144", "note": "Its own metals are In2.", "r²SCAN": 1.32, "HSE06": 1.25, "DD-PBE0": 1.25, "HISS": 1.22, "HSE06, relaxed": 1.26}, {"member": "cell 5, site 107", "note": "Its own metals are In2Zn.", "r²SCAN": 1.52, "HSE06": 1.49, "DD-PBE0": 1.5, "HISS": 1.55, "HSE06, relaxed": 1.49}, {"member": "cell 6, site 84", "note": "Its own metals are In2Zn. It starts from a lower form than the first search's, into which it settled.", "r²SCAN": 0.53, "HSE06": 0.52, "DD-PBE0": 0.52, "HISS": 0.46, "HSE06, relaxed": 0.52}, {"member": "cell 7, site 113", "note": "Its own metals are In2Zn.", "r²SCAN": 1.05, "HSE06": 1.11, "DD-PBE0": 1.11, "HISS": 1.1, "HSE06, relaxed": 1.12}, {"member": "cell 8, site 148", "note": "Its own metals are In4.", "r²SCAN": 0.53, "HSE06": 0.41, "DD-PBE0": 0.4, "HISS": 0.31, "HSE06, relaxed": 0.43}], "agreement": {"margin": 0.05, "all methods": {"on_each_member's_sign": {"agree": 8, "disagree": 0}, "on_each_pair's_order": {"agree": 24, "disagree": 0, "too_close_to_tell": 4}}, "HSE06 against r²SCAN": {"on_each_member's_sign": {"agree": 8, "disagree": 0}, "on_each_pair's_order": {"agree": 26, "disagree": 0, "too_close_to_tell": 2}, "mean_difference": -0.0363, "mean_absolute_difference_as_percent_of_the_mean_size": 5.2, "mean_absolute_difference_in_changes_between_members_as_percent_of_their_mean_size": 14.6}, "DD-PBE0 against r²SCAN": {"on_each_member's_sign": {"agree": 8, "disagree": 0}, "on_each_pair's_order": {"agree": 26, "disagree": 0, "too_close_to_tell": 2}, "mean_difference": -0.035, "mean_absolute_difference_as_percent_of_the_mean_size": 5.6, "mean_absolute_difference_in_changes_between_members_as_percent_of_their_mean_size": 15.9}, "HISS against r²SCAN": {"on_each_member's_sign": {"agree": 8, "disagree": 0}, "on_each_pair's_order": {"agree": 25, "disagree": 0, "too_close_to_tell": 3}, "mean_difference": -0.0438, "mean_absolute_difference_as_percent_of_the_mean_size": 11.0, "mean_absolute_difference_in_changes_between_members_as_percent_of_their_mean_size": 32.0}, "HSE06, relaxed against r²SCAN": {"on_each_member's_sign": {"agree": 8, "disagree": 0}, "on_each_pair's_order": {"agree": 25, "disagree": 0, "too_close_to_tell": 3}, "mean_difference": -0.0388, "mean_absolute_difference_as_percent_of_the_mean_size": 5.2, "mean_absolute_difference_in_changes_between_members_as_percent_of_their_mean_size": 12.8}}}]}